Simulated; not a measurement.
{"formula": "PbBiO2I", "space_group": "Cmcm", "property": "band gap", "method": {"name": "HSE06, without phonons or spin–orbit coupling, but for the values that name the coupling", "program": "dft", "known_error": "In our tests on ten halides of Tl or Pb, HSE06 without spin–orbit coupling missed the measured gap by 0.3 eV on average, either way."}, "notes": ["HSE06's band edges were sought on its k-mesh, at points where the ground state's bands lie at or near their edges, and where its own levels pointed to a narrower gap. So a place that symmetry doesn't fix is usually taken from those bands, and is only rough.", "The change that spin–orbit coupling makes to the gap is from HSE06 made self-consistent with it.", "In our tests on five halides of Tl or Pb, HSE06's gap with the coupling was 0.4 to 1.0 eV narrower than the measured one.", "Coordinates of k are in the reciprocal axes of the conventional cell."], "values": {"band_gap_eV": 2.84, "gap_type": "indirect", "valence_top_at": "near k = (0.18, 1, 0.38)", "conduction_bottom_at": "Γ", "least_direct_gap_eV": 3.36, "least_direct_gap_at": "Γ", "band_gap_with_spin_orbit_eV": 2.48, "least_direct_gap_with_spin_orbit_eV": 2.83}, "measured": ["Measured on PbBiO2I (alloy, I4/mmm): band gap 2.34 eV (optical absorption).", "Measured on PbBiO2I (I4/mmm): band gap 1.9 eV.", "Measured on PbBiO2I (alloy, I4/mmm): band gap 2.39 eV (optical absorption edge)."], "structure": {"cell": {"a": 5.813, "b": 13.719, "c": 5.733}, "sites": [["Pb", "4c", 0, 0.0933, 0.25], ["Bi", "4c", 0, 0.4221, 0.25], ["O", "8e", 0.2665, 0, 0], ["I", "4c", 0, 0.7547, 0.25]], "relaxed_in": "r²SCAN", "starting_structure": "a calculated one from the Alexandria database"}, "ground_state": {"method": "r²SCAN", "program": "dft", "energy_above_hull_meV_per_atom": 0, "band_gap_eV": 2.41, "band_gap_with_spin_orbit_eV": 2.07, "magnetic_order": "none"}, "run_times": {"this_property": ["HSE06 single point with band energies, 2 runs (10 atoms): 11 s (36 k-points, bands at 7 k-points) and 19 s (3×3×3 k-mesh, bands at 2 k-points) on 16 vCPUs.", "HSE06+SOC single point with band energies (10 atoms, 3×3×3 k-mesh, bands at 2 k-points): 1.7 min on 16 vCPUs (Intel Xeon).", "Together these used 36 vCPU-minutes."]}}